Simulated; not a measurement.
{"material": "amorphous C₇₈H₂₂ at 1.914 g/cm³", "family": "covalent amorphous films", "design": {"base": "C", "second": "H", "second_percent": 22, "third": null, "third_percent": 0, "fourth": null, "fourth_percent": 0, "packing": 64}, "nominal_atomic_percent": {"C": 78.0, "H": 22.0}, "method": "One cell of this glass, which learned potentials quenched from the melt and DFT then relaxed. One cell's values scatter about the glass's. Springs hindered gas molecules from forming while it was hot, and where there is Si they also hinder any O from bonding to C or H. The density is an input. So fast a quench leaves far more dangling bonds than a real film has, and the composition may really crystallise or unmix. VASP then calculated the cells in r²SCAN+rVV10 at one k-point, without spin. A cell counts as relaxed if no force is over 0.15 eV/Å. A learned potential proposes how the ions follow a strain or a field, and directions in which it slides are pinned. That can leave one cell's modulus a fifth too high. The moduli are Voigt's averages, an upper bound. Neighbours are counted within 0.4 Å of the sum of their covalent radii but not across four-membered rings, and their means are over the atoms other than hydrogen. The mean bond length averages each kind of bond's median, and leaves out bonds to hydrogen. The formation energy is from the elements' crystals and molecules, whose runs had their own cutoff and k-meshes, with no correction. The electrons' responses are plain r²SCAN's. The spectrum is of independent electrons on a finer mesh, with the empty bands raised by HSE06's shift. The index is at 633 nm, from ε∞ in a finite field, with that spectrum's dispersion. A defect's absorption can pull a cell's index below √ε∞.", "check_against_measurements": {"summary": "Against measurements on deposited films, at their measured densities, this method's mean error, and its root-mean-square error in a change, were: Young's modulus 15% high and 31% (9 cases, and 4 with no value); index 31% high and 76% (10 cases, and 7 with no value); dielectric constant κ 4% low and 23% (13 cases, and 1 with no value). Over amorphous materials of all sorts, they were 1% high and 2% for 50 bond lengths, and 1% high and 13% for 53 coordination numbers. The index did no better than predicting no change. No formation energy or thermal conductivity was compared.", "properties": {"Young's modulus": {"bar": "missed, with an error in a change of 31%, against a bar of 22% and 143% for predicting no change", "least_change_taken_as_resolved": "37%"}, "dielectric constant κ": {"bar": "missed, with an error in a change of 23%, against a bar of 15% and 40% for predicting no change", "least_change_taken_as_resolved": "27%"}, "mean bond length": {"bar": "missed, with an error in a change of 2.7% among films, against a bar of 2% and 22% for predicting no change", "least_change_taken_as_resolved": "4%"}, "mean coordination number": {"bar": "missed, with an error in a change of 13% (15% among films), against a bar of 10% and 69% for predicting no change", "least_change_taken_as_resolved": "17%"}}, "failed": {"refractive index": "an error in a change of 76%, against a bar of 3.5% and 18% for predicting no change"}}, "atoms_in_the_cell": {"C": 93, "H": 26}, "density_g_per_cm3": 1.914, "youngs_modulus_gpa": 178.121, "mean_coordination": 3.118, "mean_bond_length_angstrom": 1.437, "formation_energy_ev_per_atom": 0.366, "pressure_gpa": 1.815, "bulk_modulus_gpa": 113.235, "shear_modulus_gpa": 71.949, "failures": [], "structure_from_the_learned_potential": {"cubic_cell_side_angstrom": 9.973, "positions_angstrom": {"C": [[9.812, 9.088, 6.825], [4.868, 1.472, 5.25], [2.766, 6.352, 6.165], [9.095, 5.194, 6.773], [4.297, 2.677, 0.803], [1.374, 5.933, 5.769], [8.392, 3.308, 8.271], [3.84, 6.201, 0.583], [9.297, 7.495, 4.714], [8.241, 9.519, 8.705], [7.418, 8.486, 6.715], [3.835, 9.451, 1.271], [8.546, 5.264, 5.373], [9.364, 3.831, 7.49], [9.955, 6.582, 9.128], [7.937, 1.142, 3.083], [9.231, 0.1, 9.52], [0.763, 3.268, 7.666], [5.171, 9.821, 1.711], [8.571, 6.463, 8.849], [2.918, 2.397, 6.747], [4.349, 7.446, 0.474], [0.192, 7.231, 0.404], [9.395, 3.793, 2.214], [4.39, 0.139, 5.31], [2.632, 8.496, 5.118], [9.441, 8.098, 3.255], [5.114, 2.316, 1.931], [2.552, 2.47, 9.11], [2.882, 9.226, 2.218], [0.472, 5.878, 6.923], [6.564, 1.184, 3.489], [4.312, 9.508, 8.767], [5.82, 6.734, 6.436], [8.387, 2.889, 4.667], [6.203, 3.17, 9.292], [8.879, 2.037, 3.704], [1.664, 2.977, 6.606], [8.151, 0.354, 1.884], [3.181, 5.788, 7.411], [2.942, 2.394, 0.528], [0.775, 6.746, 4.642], [3.453, 7.428, 5.639], [6.177, 1.726, 4.711], [7.326, 7.037, 6.444], [8.576, 4.299, 4.415], [4.401, 5.213, 7.84], [3.986, 2.602, 5.702], [2.296, 5.852, 8.463], [8.516, 8.027, 2.15], [2.971, 5.326, 9.697], [6.503, 9.366, 6.28], [1.999, 0.8, 4.547], [7.067, 3.857, 8.431], [9.008, 0.663, 0.858], [5.27, 9.025, 5.69], [2.217, 1.553, 3.452], [6.552, 6.758, 0.226], [8.886, 7.351, 0.985], [5.629, 5.574, 7.251], [4.179, 4.573, 9.086], [3.008, 9.827, 5.087], [6.151, 8.817, 1.549], [6.83, 5.063, 7.749], [3.251, 1.837, 8.037], [0.797, 8.439, 3.193], [1.298, 2.279, 2.597], [5.5, 1.067, 2.401], [1.727, 2.62, 1.276], [0.065, 8.481, 5.573], [1.275, 8.206, 4.667], [0.801, 9.777, 7.609], [9.715, 3.959, 0.845], [8.081, 6.653, 5.104], [0.791, 3.23, 0.349], [3.646, 8.727, 9.951], [7.485, 9.007, 1.924], [7.917, 6.856, 0.036], [8.528, 9.021, 7.451], [1.285, 3.048, 8.952], [9.955, 2.628, 2.887], [8.68, 4.644, 3.022], [5.722, 7.61, 0.906], [1.372, 8.008, 0.752], [7.985, 5.983, 7.533], [4.869, 7.671, 5.903], [7.207, 2.505, 5.487], [3.951, 0.702, 8.316], [4.931, 3.538, 9.729], [1.649, 8.574, 2.06], [0.516, 0.245, 8.881], [0.935, 6.144, 8.195], [2.26, 8.3, 9.719]], "H": [[9.135, 4.626, 0.231], [3.234, 1.596, 3.087], [7.358, 6.684, 4.289], [2.002, 8.082, 8.704], [7.529, 1.932, 6.365], [6.607, 2.263, 9.733], [4.4, 5.581, 1.275], [0.909, 6.242, 3.682], [5.717, 3.129, 2.337], [1.344, 3.199, 5.598], [3.197, 9.468, 3.201], [6.757, 3.403, 5.911], [0.983, 0.697, 4.913], [5.195, 9.006, 8.369], [6.666, 0.424, 6.525], [4.649, 3.369, 6.127], [3.534, 3.098, 4.835], [6.054, 6.057, 9.553], [2.329, 4.746, 0.372], [9.628, 1.519, 1.041], [7.221, 9.453, 9.058], [8.378, 5.619, 2.662], [1.466, 4.929, 5.34], [1.321, 0.65, 9.467], [1.804, 9.901, 7.239], [8.615, 2.409, 8.827]]}}, "structure_relaxed_by_dft": {"cubic_cell_side_angstrom": 9.973, "positions_angstrom": {"C": [[9.825, 9.069, 6.824], [4.855, 1.462, 5.224], [2.762, 6.323, 6.107], [9.073, 5.186, 6.739], [4.315, 2.713, 0.846], [1.364, 5.907, 5.727], [8.389, 3.329, 8.306], [3.804, 6.214, 0.561], [9.287, 7.491, 4.704], [8.275, 9.468, 8.734], [7.418, 8.476, 6.725], [3.828, 9.445, 1.287], [8.529, 5.269, 5.33], [9.351, 3.818, 7.468], [9.948, 6.629, 9.082], [7.972, 1.079, 3.134], [9.267, 0.066, 9.548], [0.736, 3.264, 7.633], [5.159, 9.8, 1.776], [8.567, 6.461, 8.826], [2.885, 2.389, 6.717], [4.328, 7.453, 0.452], [0.185, 7.28, 0.362], [9.338, 3.719, 2.196], [4.382, 0.126, 5.302], [2.624, 8.495, 5.098], [9.428, 8.094, 3.246], [5.169, 2.298, 1.891], [2.557, 2.506, 9.109], [2.857, 9.247, 2.214], [0.462, 5.855, 6.883], [6.587, 1.128, 3.515], [4.418, 9.656, 8.917], [5.805, 6.718, 6.437], [8.392, 2.874, 4.693], [6.197, 3.189, 9.335], [8.907, 1.998, 3.761], [1.64, 2.989, 6.576], [8.178, 0.306, 1.924], [3.168, 5.754, 7.365], [2.931, 2.432, 0.543], [0.754, 6.744, 4.607], [3.444, 7.421, 5.611], [6.176, 1.699, 4.716], [7.317, 7.026, 6.434], [8.546, 4.289, 4.392], [4.377, 5.154, 7.807], [3.983, 2.602, 5.695], [2.283, 5.853, 8.41], [8.503, 8.018, 2.148], [2.945, 5.333, 9.662], [6.503, 9.362, 6.303], [1.996, 0.815, 4.558], [7.073, 3.866, 8.454], [9.089, 0.574, 0.905], [5.26, 9.016, 5.694], [2.226, 1.576, 3.463], [6.528, 6.782, 0.19], [8.872, 7.38, 0.949], [5.617, 5.548, 7.224], [4.148, 4.556, 9.064], [2.992, 9.826, 5.098], [6.13, 8.779, 1.597], [6.822, 5.048, 7.745], [3.234, 1.844, 8.021], [0.786, 8.455, 3.174], [1.303, 2.31, 2.616], [5.511, 1.023, 2.437], [1.726, 2.65, 1.273], [0.058, 8.497, 5.563], [1.264, 8.202, 4.638], [0.825, 9.767, 7.611], [9.678, 3.92, 0.837], [8.051, 6.663, 5.08], [0.762, 3.212, 0.324], [3.651, 8.77, 9.938], [7.447, 8.993, 1.956], [7.906, 6.853, 0.026], [8.539, 8.988, 7.476], [1.275, 3.049, 8.935], [9.944, 2.596, 2.895], [8.591, 4.58, 2.979], [5.7, 7.602, 0.907], [1.356, 8.052, 0.714], [7.984, 5.98, 7.504], [4.853, 7.672, 5.9], [7.194, 2.515, 5.497], [3.982, 0.757, 8.314], [4.934, 3.565, 9.764], [1.615, 8.611, 2.028], [0.548, 0.233, 8.887], [0.922, 6.186, 8.143], [2.267, 8.347, 9.687]], "H": [[9.105, 4.624, 0.252], [3.244, 1.618, 3.096], [7.323, 6.715, 4.263], [2.085, 8.015, 8.684], [7.51, 1.943, 6.384], [6.611, 2.291, 9.792], [4.354, 5.585, 1.26], [0.89, 6.239, 3.645], [5.918, 3.05, 2.154], [1.328, 3.228, 5.564], [3.153, 9.476, 3.206], [6.726, 3.418, 5.898], [0.978, 0.714, 4.926], [5.492, 9.479, 8.963], [6.668, 0.418, 6.569], [4.658, 3.343, 6.154], [3.556, 3.131, 4.831], [6.023, 6.11, 9.489], [2.273, 4.769, 0.327], [9.815, 1.329, 1.146], [7.267, 9.371, 9.117], [8.233, 5.524, 2.579], [1.454, 4.909, 5.272], [1.347, 0.669, 9.461], [1.822, 9.91, 7.22], [8.614, 2.43, 8.87]]}}, "run_times": ["melt and quenches on learned NEPs in LAMMPS, and an anneal on PET-MAD-S 1.6, 6 runs (118 to 119 atoms): 3,432 to 3,955 s each on 4 vCPUs (Intel Xeon).", "r²SCAN+rVV10 relaxation in VASP, 5 runs (118 to 119 atoms): 283 to 479 s each on 16 vCPUs (AMD EPYC, Intel Xeon).", "a step, with no result, 3 runs: 43 to 62 s each on 16 vCPUs (AMD EPYC, Intel Xeon).", "r²SCAN+rVV10 elastic constants in VASP, 5 runs (118 to 119 atoms): 611 to 867 s each on 16 vCPUs (AMD EPYC, Intel Xeon).", "HSE06 levels in VASP, 3 runs (118 atoms): 83 to 156 s each on 16 vCPUs (AMD EPYC, Intel Xeon).", "r²SCAN optical spectrum in VASP, 3 runs (118 atoms): 323 to 440 s each on 16 vCPUs (AMD EPYC, Intel Xeon)."]}